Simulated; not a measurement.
{"formula": "CoPSe", "space_group": "Pca2_1", "property": "electric field gradients and quadrupole couplings", "method": {"name": "r²SCAN", "program": "dft", "known_error": "In our tests on 74 crystals, 83 quadrupole couplings of various elements lay typically 10% from the measured ones, and within 25% four times in five, though small ones can be far off."}, "notes": ["The gradients are for atoms at rest. Vzz is the tensor's principal value of largest size. A coupling is the size of eQVzz/h, for the isotope's tabulated quadrupole moment Q (Stone, IAEA, INDC(NDS)-0833, 2021)."], "values": {"sites": {"Co": {"Vzz_1e21_V_per_m2": -3.29, "asymmetry": 0.18, "Vzz_axis": "at 60° to its shortest bond (to P)", "isotope": "59Co", "quadrupole_coupling_size_MHz": 33.4, "highest_NQR_line_MHz": 7.14}, "P": {"Vzz_1e21_V_per_m2": 9.93, "asymmetry": 0.01}, "Se": {"Vzz_1e21_V_per_m2": 15.6, "asymmetry": 0.08}}}, "structure": {"cell": {"a": 5.578, "b": 5.615, "c": 5.566}, "sites": [["Co", "4a", 0.0127, 0.2337, 0], ["P", "4a", 0.12, 0.1228, 0.3755], ["Se", "4a", 0.1176, 0.6371, 0.1126]], "relaxed_in": "r²SCAN", "starting_structure": "a calculated one from the Alexandria database"}, "ground_state": {"method": "r²SCAN", "program": "dft", "energy_above_hull_meV_per_atom": 22, "magnetic_order": "none"}, "notes_on_the_results": {"notes": ["By Löwdin's projections, Co's d orbitals hold 7.90 electrons, and dxy + dx²−y² − (dxz + dyz)/2 − dz² is −0.13, with z along the axis of Vzz. These counts move charge from anions to cations, so they compare only between sites with like neighbours, and to about 0.03 electron. A positive imbalance makes Vzz more positive, but uneven p orbitals, which aren't counted, often outweigh it.", "The remaining notes are on the crystal's structure and ground state.", "The crystal lies 22 meV per atom above another structure of this formula, one from the Materials Project in space group Pbca.", "At its size, the gap in r²SCAN is typically 20 to 40% too narrow, by our tests, and can be under half the real one."]}, "run_times": {"this_property": ["r²SCAN single point with electric field gradients (12 atoms, 250 k-points): 32 s on 4 vCPUs (AMD EPYC).", "r²SCAN single point (12 atoms, 250 k-points): 39 s on 4 vCPUs (AMD EPYC).", "Together these used 4.7 vCPU-minutes."]}}